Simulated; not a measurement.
{"formula": "TiV2O6", "space_group": "Cm", "property": "effective masses", "method": {"name": "r²SCAN+U without spin–orbit coupling or phonons, as the bare bands' conductivity masses, averaged over each edge's carriers at 300 K", "program": "The DFT code and BoltzTraP2 26.3.1"}, "notes": ["A carrier's mass is the harmonic mean over directions.", "The distance to the next band is the least at one k-point, among the states within 0.1 eV of the edge.", "The masses are averaged over magnetic domains.", "The moments are held in their order, which a real crystal may have lost at 300 K. Another order, even of nearly the same energy, can halve or double a heavy mass.", "Values are capped at 50 mₑ. A heavier mass is only rough, and the interpolation's noise can make it far too light.", "These masses can depend strongly on the U, and with the same U two codes differed by a quarter in one of our tests. Real carriers in such a crystal may hop as small polarons, which are left out.", "The remaining notes are on the crystal's structure and ground state.", "r²SCAN+U can choose the wrong magnetic order, or give one to a crystal that really has none.", "A U can give moments to a compound with one d electron that really has none, as it does the metal SrVO₃, and VO₂, whose ions really pair."], "caution": "Some of these results are doubtful; see the notes after them.", "values": {"electron_mass_mₑ": 6.8, "electron_masses_by_direction_mₑ": {"along b": 3.2, "at 33° from a": 9.6, "at 33° from the normal to the ab plane": 44}, "electron_density_of_states_mass_mₑ": 9.7, "effective_density_of_conduction_states_at_300_K_per_cm3": 7.5e+20, "distance_to_the_next_conduction_band_of_its_spin_eV": 0.2, "hole_mass_mₑ": 17, "hole_masses_by_direction_mₑ": {"along b": 6.7, "at 2° from c": 45, "at 2° from the normal to the bc plane": "over 50"}, "hole_density_of_states_mass_mₑ": 19, "effective_density_of_valence_states_at_300_K_per_cm3": 2e+21, "distance_to_the_next_valence_band_of_its_spin_eV": 0.51}, "structure": {"cell": {"a": 9.202, "b": 3.829, "c": 5.902, "beta": 108.9}, "sites": [["Ti", "2a", 0, 0, 0], ["V", "2a", 0.077, 0, 0.5767], ["V", "2a", 0.726, 0, 0.3418], ["O", "2a", 0.176, 0, 0.8713], ["O", "2a", 0.1883, 0, 0.3442], ["O", "2a", 0.5487, 0, 0.0601], ["O", "2a", 0.59, 0, 0.5251], ["O", "2a", 0.8877, 0, 0.2372], ["O", "2a", 0.8936, 0, 0.6829]], "relaxed_in": "r²SCAN+U (U = 1.4 eV on Ti and 1 eV on V)", "starting_structure": "a calculated one from the Alexandria database"}, "ground_state": {"method": "r²SCAN+U", "program": "dft", "energy_above_hull_meV_per_atom": 87, "magnetic_order": "antiferromagnetic", "kind_of_order_is_decided_in_this_method": false}, "notes_on_the_results": {"notes": ["Holes: 6.66 mₑ along b, 45.3 at 2° from c and 240 at 2° from the normal to the bc plane, with a harmonic mean of 17.0. Their density-of-states mass, with all bands and valleys, is 18.8 mₑ. At the edge's own wavevector, the next band of its spin lies 0.59 eV lower. Among the states within 0.1 eV of the edge, that vertical distance falls to about 0.51 eV.", "The gap of these bands, 1.10 eV, is well under HSE06's, 2.53, but HSE06 can overstate the gaps of such compounds, so either may be the nearer.", "The magnetic cell is twice as large as the crystal's primitive cell. That folds the bands, so the next band can be the same one, brought from another wavevector."], "on_the_method": {"known_error": "We have no test on magnets or on bands as narrow as its electrons' and holes', whose masses depend strongly on the functional and the U, and whose real carriers often hop as small polarons."}}, "run_times": {"this_property": ["r²SCAN+U single point with band energies, 5 runs (18 atoms, 200 k-points, spin-polarised): from 20 s (bands at 2 k-points) to 68 s (bands at 320 k-points) on 16 vCPUs (AMD EPYC), summing to 4.3 min.", "BoltzTraP2, band interpolation and Boltzmann transport (18 atoms, 8 bands, 423 irreducible k-points): 7 s on 4 vCPUs (AMD EPYC).", "Together these used 70 vCPU-minutes."]}}